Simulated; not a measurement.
{"formula": "BaLaAgTeSe2", "space_group": "Cmcm", "property": "refractive index and optical absorption", "method": {"name": "r²SCAN+rVV10 by independent particles, moved to HSE06's gap, without excitons, local fields, phonons or spin–orbit coupling", "program": "dft", "known_error": "In our tests on 54 crystals with direct gaps over 1.2 eV, it missed the refractive index measured below the gap by 3% on average, while Abbe numbers were about a quarter too high, and absorption near the edge was often only half the measured."}, "notes": ["If p, d or f levels of Te form a band edge, spin–orbit coupling mixes them, which can brighten a weak or forbidden transition, though not one that parity forbids, and can shrink the spread between polarisations. r²SCAN+rVV10 misplaces the f levels of La, so the transitions from or to them are unreliable.", "The onsets share the error of HSE06's gap. In our tests on 80 compounds of Cu or Ag, HSE06 missed the measured gap by 0.35 eV on average, and was usually too narrow.", "Coordinates of k are in the reciprocal axes of the conventional cell.", "The remaining notes are on the crystal's structure and ground state.", "r²SCAN+rVV10 puts Cu's and Ag's filled d levels too high, so such a compound's gap is typically 0.6 to 1.1 eV too narrow, and can close.", "With spin–orbit coupling a gap in r²SCAN+rVV10 is usually too narrow, so it needn't be nearer the real one than the gap without."], "caution": "Some of these results are doubtful; see the notes after them.", "values": {"refractive_index_at_long_wavelengths": 2.58, "electronic_permittivity": 6.63, "refractive_index_at_589_nm": 2.83, "refractive_index_at_589_nm_by_polarisation": {"along a": 2.89, "along b": 2.78, "along c": 2.82}, "birefringence_at_long_wavelengths": 0.068, "birefringence_at_589_nm": 0.112, "abbe_number": null, "onset_of_direct_absorption_at_1_per_μm_eV": 2.56, "onset_above_band_gap_eV": 0.64, "onset_of_direct_absorption_at_10_per_μm_eV": 3.35, "direct_absorption_at_589_nm_per_μm": 0.061, "efficiency_of_an_ideal_solar_cell_0.5_μm_thick_by_direct_absorption_percent": 11.0}, "structure": {"cell": {"a": 4.412, "b": 14.653, "c": 11.638}, "sites": [["Ag", "4c", 0, 0.4765, 0.25], ["Ba", "4c", 0, 0.7719, 0.25], ["La", "4a", 0, 0, 0], ["Te", "4c", 0, 0.0933, 0.25], ["Se", "8f", 0, 0.3677, 0.0677]], "relaxed_in": "r²SCAN+rVV10", "starting_structure": "a calculated one from the Open Quantum Materials Database"}, "ground_state": {"method": "r²SCAN+rVV10", "program": "dft", "energy_above_hull_meV_per_atom": 40, "magnetic_order": "none"}, "notes_on_the_results": {"notes": ["Every transition is moved up by 0.37 eV, which makes the least direct gap 2.08 eV, as in HSE06. The band gap in HSE06 is 1.92 eV, and without phonons nothing is absorbed between the two.", "The transition across r²SCAN+rVV10's least direct gap, at the zone-boundary point k = (0, 1, 0), is weak: its Kane energy 2|p|²/m is 0.06 eV, as a mean over polarisations (0.18 along a, 0.00 along b and 0.00 along c). The first transition at that point whose mean Kane energy is 1 eV or more lies 1.22 eV higher.", "Direct absorption that is under 1 per μm, but can still matter in a thick piece, begins at the least direct gap of 2.08 eV.", "Some polarisation reaches 1 per μm at 2.23 eV, and at 2.85 eV all of them do, a spread of 0.63 eV. By axis, it is first reached at 2.23 eV along a, 2.62 eV along b and 2.85 eV along c. In between, the strongest absorption falls back to 1.3 per μm, at 2.40 eV.", "Up to 9 eV, the mean ε₂, smoothed by 0.1 eV, has peaks of 12 at 3.9 eV and 8.3 at 5.0 eV.", "Light of 589 nm lies above the direct gap, so the index there is the real part of a complex one, which we haven't tested and which can change fast with the wavelength. The mean index rises by 0.2463 from 656 to 486 nm, for an Abbe number of 7.4, which doesn't count, since the crystal absorbs at or near those wavelengths.", "Sunlight (AM1.5G) offers 16.4 mA/cm² above the band gap of 1.92 eV, of which a film 500 nm thick on a mirror, with no reflection at its front, absorbs 7.4 by direct transitions. With only the radiative loss of a perfect absorber with that gap, a film's efficiency would be 11.0%.", "Spin–orbit coupling, which is left out, narrows the least direct gap by 0.17 eV, and may move the onsets by as much. The absorption at 589 nm could then be much stronger."]}, "run_times": {"this_property": ["HSE06 single point with band energies (12 atoms, 24 k-points, bands at 2 k-points): 33 s on 16 vCPUs (AMD EPYC).", "r²SCAN+rVV10 single point with independent-particle optics, 2 runs (12 atoms, 81 k-points): 46 s (1 k-point for the optics, 58 empty bands) and 16 min (100 empty bands, k·p interpolation between the k-points) on 4 vCPUs (AMD EPYC).", "Together these used 76 vCPU-minutes."]}}